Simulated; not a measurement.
{"formula": "HgThCl6", "space_group": "R-3", "property": "effective masses", "method": {"name": "r²SCAN+rVV10 without spin–orbit coupling or phonons, as the bare bands' conductivity masses, averaged over each edge's carriers at 300 K", "program": "The DFT code and BoltzTraP2 26.3.1"}, "notes": ["A carrier's mass is the harmonic mean over directions.", "The distance to the next band is the least at one k-point, among the states within 0.1 eV of the edge.", "In reality an actinide's 5f bands are much changed by spin–orbit coupling and by correlation, which are left out, so the figures for any edge that is made of them are only a rough guide.", "Coordinates of k are in the reciprocal axes of the conventional cell.", "The remaining notes are on the crystal's structure and ground state.", "The gap of a halide in r²SCAN+rVV10 is typically 25 to 35% too narrow, by our tests."], "caution": "Some of these results are doubtful; see the notes after them.", "structure": {"cell": {"a": 6.492, "c": 18.425}, "sites": [["Hg", "3a", 0, 0, 0], ["Th", "3b", 0, 0, 0.5], ["Cl", "18f", -0.0013, 0.3228, 0.2508]], "relaxed_in": "r²SCAN+rVV10", "starting_structure": "a calculated one from the Alexandria database"}, "values": {"electron_mass_mₑ": 1.5, "electron_masses_by_direction_mₑ": {"in the ab plane": 1.8, "along c": 1.1}, "electron_density_of_states_mass_mₑ": 3.1, "effective_density_of_conduction_states_at_300_K_per_cm3": 1.4e+20, "conduction_bottom_at": "zone-boundary point k = (0, 0.5, 1)", "distance_to_the_next_conduction_band_eV": 1.53, "hole_mass_mₑ": 4.7, "hole_masses_by_direction_mₑ": {"in the ab plane": 5.0, "along c": 4.2}, "hole_density_of_states_mass_mₑ": 12, "effective_density_of_valence_states_at_300_K_per_cm3": 1e+21, "valence_top_at": "zone-boundary point k = (0, 0.5, 1)", "distance_to_the_next_valence_band_eV": 0.01}, "ground_state": {"method": "r²SCAN+rVV10", "program": "dft", "energy_above_hull_meV_per_atom": 82, "magnetic_order": "none"}, "notes_on_the_results": {"on_the_method": {"known_error": "We have no test on bands as narrow as its holes', whose masses depend strongly on the functional, and whose real carriers often hop as small polarons."}}, "run_times": {"this_property": ["r²SCAN+rVV10 single point with band energies, 2 runs (8 atoms, 50 k-points): 6 s (bands at 1 k-point) and 9 s (bands at 43 k-points) on 4 vCPUs (Intel Xeon).", "r²SCAN+rVV10 single point with band energies, 4 runs (8 atoms, 50 k-points): from 10 s (bands at 267 k-points) to 15 s (bands at 278 k-points) on 16 vCPUs (Intel Xeon), summing to 50 s.", "BoltzTraP2, band interpolation and Boltzmann transport (8 atoms, 6 bands, 560 irreducible k-points): 7 s on 4 vCPUs (Intel Xeon).", "Together these used 15 vCPU-minutes."]}}